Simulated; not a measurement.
{"formula": "RbCuZrS3", "space_group": "Cmcm", "property": "relaxed structure and ground state", "method": {"name": "r²SCAN+rVV10", "program": "dft", "in_general": "The crystal is relaxed with density functional theory in a plane-wave PAW code, using r²SCAN+rVV10, with spin. That is r²SCAN, a meta-GGA functional, with the nonlocal rVV10 term for dispersion forces. DFT starts from a learned potential's guess (PET-MAD or PET-OMat) where that lies near the starting structure, and from the starting structure too where the guess goes far. A few collinear magnetic orders are tried wherever a moment survives, and the relaxation keeps the starting symmetry unless such an order lowers it. All this is at 0 K, for perfectly ordered crystals, without zero-point energy, spin–orbit coupling or a Hubbard U."}, "structure": {"cell": {"a": 3.748, "b": 14.527, "c": 9.792}, "sites": [["Rb", "4c", 0, 0.2572, 0.25], ["Cu", "4c", 0, 0.5356, 0.25], ["Zr", "4a", 0, 0, 0], ["S", "4c", 0, 0.9411, 0.25], ["S", "8f", 0, 0.3819, 0.5523]], "relaxed_in": "r²SCAN+rVV10", "starting_structure": "a calculated one from the Alexandria database", "before_relaxation": {"space_group": "Cmcm", "cell": {"a": 3.785, "b": 14.941, "c": 9.861}, "sites": [["Rb", "4c", 0, 0.2562, 0.25], ["Cu", "4c", 0, 0.5328, 0.25], ["Zr", "4a", 0, 0, 0], ["S", "4c", 0, 0.94, 0.25], ["S", "8f", 0, 0.385, 0.5535]]}}, "values": {"volume_Å3_per_atom": 22.21, "density_g_per_cm3": 4.19, "formation_energy_eV_per_atom": -1.506, "cohesive_energy_eV_per_atom": 4.87, "band_gap_eV": 0.82, "least_direct_gap_eV": 0.82, "magnetic_order": "none"}, "notes_on_the_results": {"notes": ["Relaxed RbCuZrS₃: space group Cmcm, 12 atoms in the primitive cell, 22.21 Å³ per atom, 4.19 g/cm³", "Neighbours: Rb has 8 S (2 at 3.26, 4 at 3.37 and 2 at 3.47 Å). Cu has 4 S (2 at 2.28 and 2 at 2.32 Å) and 4 Zr at 3.13 Å [CuS₄ tetrahedron, angles 108 to 116°]. Zr has 6 S at 2.59 Å and 4 Cu at 3.13 Å [ZrS₆ octahedron]. S1 has 2 Cu at 2.32 Å (108° apart), 2 Zr at 2.59 Å and 2 Rb at 3.26 Å. S2 has 1 Cu at 2.28 Å, 2 Zr at 2.59 Å and 3 Rb (2 at 3.37 and 1 at 3.47 Å). The shortest Rb–Cu distance is 3.72 Å, Rb–Rb 3.75 Å, Cu–Cu 3.75 Å and Zr–Zr 3.75 Å.", "Formation energy: −1.506 eV per atom, from bcc Rb (space group Im-3m), fcc Cu (space group Fm-3m), ω-Zr (space group P6/mmm, lower in r²SCAN+rVV10 than its usual form) and orthorhombic S₈ (space group Fddd).", "Magnetism: no moments survive from a start with parallel spins.", "Band gap (r²SCAN+rVV10): 0.82 eV, direct, at Γ."]}, "run_times": {"this_calculation": ["The learned potential PET-MAD, first guess at the structure, which DFT may not use (12 atoms): 14 s on 4 vCPUs (Intel Xeon).", "r²SCAN+rVV10 single point, 3 runs (12 atoms): from 9 s (144 k-points) to 11 s (192 k-points) on 4 vCPUs (AMD EPYC), summing to 30 s.", "r²SCAN+rVV10 relaxation (12 atoms, 80 k-points, 6 steps): 7 s on 16 vCPUs (AMD EPYC).", "r²SCAN+rVV10 single point with band energies (12 atoms, 120 k-points, bands at 118 k-points): 7 s on 16 vCPUs (AMD EPYC).", "r²SCAN+rVV10 single point with band energies (12 atoms, 120 k-points, bands at 4 k-points): 8 s on 4 vCPUs (AMD EPYC).", "Together these used 7.2 vCPU-minutes."]}}